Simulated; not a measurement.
{"material": "amorphous SiO₂/largely crystalline HfO₂ with an oxide layer of 50% Ba and 50% Y", "family": "dipole layers between amorphous silica and largely crystalline hafnia", "design": {"dopant": "Y", "codopant": "Ba", "share": 50}, "added_cations_1e14_per_cm2": {"Ba": 3.63, "Y": 3.63}, "method": "Learned potentials made this structure. NEP89 quenched the two films, and PET-MAD relaxed them, and then, with every mass set to 25 u, melted the middle of the stack at 5000 K, held it at 3200 K for 4.5 ps, cooled it to 1400 K in 9 ps and then to 100 K, and relaxed it. r²SCAN at 500 eV (PAW, Γ point, dipole correction) then relaxed it for up to 12 steps, towards 0.12 eV/Å. Atoms tagged 0 stayed where the potentials put them, and those tagged 2 moved as one body. The undoped stacks' and crystalline oxides' values were calculated beforehand in the DFT code, with the same PAW files. A threshold shift is the vacuum step of a blank, which is the same stack with a layer of HfO₂, less this stack's.", "check_against_measurements": "This method missed its check: for six elements, differences between mean shifts were 0.32 V off, where 0.25 was allowed and predicting no change gives 0.44. That supports a large change's direction, and not its size. The other quantities are unchecked. No measured shift was compared for Ba. Measured with Y alone, in other stacks: −0.14 V for 0.1 nm of its oxide, and −0.22 V for 0.7 nm (Zheng et al., IEEE Transactions on Electron Devices, 2022).", "limits": "There is no silicon channel, gate metal or fixed charge, and the layer was put at the interface by hand. The potentials have no explicit long-range electrostatics. PET-MAD's energies favour large dipoles more than r²SCAN's do, so it probably exaggerates differences between layers. The slab's free faces can set its gap. The melt's height is fixed by an assumed volume for each oxide, which the added thickness mostly repeats.", "note": "This is one small glass. Its step scatters from glass to glass by 0.6 to 1.2 V, depending on the layer, so only the mean of many is a prediction. A state's shares are as the DFT code divides it among the atoms, and another division would give other shares.", "zero_of_the_shifts": "The blank only adds HfO₂ to HfO₂, which should shift nothing, yet its vacuum step lies 0.26 ± 0.05 V from that of the stack with no layer, for an unknown cause. So the zero of these shifts is unsure by about that much, and those from the blank were mostly more negative than the measured ones.", "threshold_shift_of_all_cells_V": {"mean": -1.091, "standard_error": 0.063, "cells": 128, "mean_from_the_stack_with_no_layer": -0.827}, "r2SCAN": {"vacuum_step_hafnia_less_silica_eV": -1.036, "slab_gap_eV": 4.225, "highest_filled_state_shares": {"O": 0.94, "Si": 0.0, "Hf": 0.02, "Ba": 0.02, "Y": 0.02}, "lowest_empty_state_shares": {"O": 0.4, "Si": 0.0, "Hf": 0.6, "Ba": 0.0, "Y": 0.0}, "threshold_shift_V": -0.825, "largest_force_left_eV_per_angstrom": 0.115, "dopants": {"Ba": {"effective_coordination_number": 5.08, "oxygen_bond_angstrom": 2.656, "share_of_its_oxygens_on_Si": 0.48, "share_of_its_oxygens_on_Hf": 0.48}, "Y": {"effective_coordination_number": 5.24, "oxygen_bond_angstrom": 2.256, "share_of_its_oxygens_on_Si": 0.22, "share_of_its_oxygens_on_Hf": 0.78}}, "Si_O_Si_bridges": 46, "oxygens_on_one_Si": 5, "O_O_bonds": 0}, "structure_from_the_learned_potentials": {"cell_angstrom": [10.5, 10.5, 29.0], "elements": "O O O O Si O Si O O O O O Si O O Si Si Si O Si Si O O O Si O Si O O Si O O O Si O O O O O Si Si O O Si O O O O O Si Si O O O O O O Si Si O Si O O O Si Si O O Si O O Si O Hf Hf O O O O O O O O O O O O Hf O O Hf Hf O O O Hf Hf O O Hf O Hf Hf O Hf Hf Hf Hf O O Hf O Hf O O O O O O O O O O Hf O O O O Hf Hf Hf Hf O O O O Hf O Hf O O Hf O O O O O O O Ba Ba Y Ba Y O Y O Ba Y O O O", "tags": "010011110010000101000110111100010010000011101100100010111111000110101101212112222211122112221222111211121121112222121111211121222112122222212111111111111111111111", "positions_angstrom": [[7.958, 3.794, 7.471], [6.089, 8.488, 9.909], [5.118, 6.359, 5.171], [9.864, 5.05, 5.92], [2.827, 9.841, 9.321], [0.662, 2.944, 9.474], [3.286, 3.65, 10.973], [5.909, 9.601, 12.299], [9.252, 0.925, 7.622], [0.346, 1.408, 5.489], [4.831, 3.096, 11.398], [6.62, 9.999, 7.485], [1.799, 3.466, 8.433], [5.679, 4.941, 7.26], [5.818, 0.955, 5.312], [1.342, 8.366, 11.401], [1.825, 1.175, 6.167], [5.871, 8.185, 11.497], [1.164, 7.209, 6.378], [4.845, 2.131, 5.863], [5.746, 4.946, 5.627], [6.456, 3.545, 9.506], [7.528, 2.522, 11.7], [1.703, 10.051, 6.172], [0.954, 1.627, 10.408], [2.496, 9.005, 14.904], [8.001, 6.128, 11.778], [6.822, 4.987, 11.607], [5.318, 7.782, 7.501], [0.31, 5.913, 6.952], [3.46, 8.271, 5.826], [2.172, 2.575, 11.479], [8.858, 8.914, 8.651], [5.643, 9.071, 8.434], [2.703, 8.982, 10.707], [2.117, 8.838, 8.251], [7.311, 4.863, 5.162], [4.976, 3.59, 5.111], [1.847, 2.175, 7.455], [2.095, 8.552, 6.653], [9.511, 7.5, 9.3], [0.78, 9.468, 12.433], [8.189, 0.592, 10.06], [9.296, 1.217, 5.993], [8.872, 5.825, 13.081], [3.125, 3.834, 9.345], [4.357, 10.012, 8.752], [9.771, 6.56, 7.977], [8.6, 6.579, 10.316], [6.4, 3.652, 7.944], [5.002, 7.804, 5.901], [8.697, 2.614, 5.417], [0.3, 7.861, 10.253], [8.28, 0.032, 5.443], [0.19, 0.246, 9.647], [8.286, 0.33, 12.749], [3.237, 5.024, 11.816], [9.251, 0.008, 8.951], [6.882, 10.308, 13.484], [1.9, 7.123, 12.306], [6.719, 10.214, 5.848], [3.318, 1.574, 5.589], [5.481, 2.404, 7.373], [10.172, 1.739, 11.559], [8.604, 1.288, 11.47], [8.514, 4.124, 5.975], [2.441, 0.832, 9.86], [6.064, 8.851, 5.223], [6.407, 3.526, 11.087], [7.088, 7.415, 12.235], [1.253, 4.799, 7.684], [3.384, 6.451, 12.605], [6.235, 2.412, 22.066], [8.707, 9.372, 19.755], [7.7, 2.41, 23.458], [7.374, 5.843, 18.504], [2.06, 2.262, 18.045], [0.982, 5.913, 22.069], [0.982, 9.417, 22.065], [0.985, 2.416, 22.075], [8.958, 9.426, 21.868], [3.746, 7.666, 23.824], [9.765, 4.144, 20.132], [4.691, 2.459, 17.9], [4.888, 7.665, 20.215], [6.552, 4.158, 23.888], [3.709, 9.427, 21.869], [0.671, 3.994, 18.174], [4.772, 4.148, 20.202], [3.744, 4.164, 23.835], [5.122, 7.661, 22.359], [7.705, 5.91, 23.457], [10.04, 2.259, 18.209], [1.307, 7.665, 23.877], [8.96, 2.414, 21.876], [5.116, 0.663, 22.358], [1.149, 10.217, 14.286], [2.368, 7.562, 19.751], [7.471, 9.15, 18.047], [10.366, 0.666, 22.36], [7.566, 0.77, 16.507], [6.165, 7.602, 18.491], [3.533, 9.445, 19.697], [6.558, 7.661, 23.884], [3.591, 5.872, 19.785], [0.93, 0.651, 18.616], [7.705, 9.414, 23.454], [8.755, 2.27, 19.776], [10.161, 0.6, 20.227], [4.813, 0.703, 20.113], [2.454, 5.913, 23.454], [6.232, 9.412, 22.069], [2.453, 2.414, 23.463], [8.992, 4.165, 23.831], [1.942, 6.962, 16.929], [1.3, 0.663, 23.887], [9.042, 7.546, 15.865], [4.766, 9.231, 18.108], [0.922, 4.163, 16.269], [5.963, 7.461, 16.389], [8.992, 0.662, 23.833], [10.344, 5.946, 18.32], [7.296, 2.858, 18.667], [8.903, 6.069, 19.758], [6.549, 0.663, 23.883], [10.033, 9.448, 18.109], [3.742, 0.666, 23.831], [1.304, 4.167, 23.889], [10.37, 7.666, 22.356], [8.558, 9.521, 16.274], [0.92, 7.784, 18.373], [10.368, 4.162, 22.363], [7.607, 7.714, 20.086], [8.959, 5.916, 21.872], [8.996, 7.667, 23.825], [3.712, 5.91, 21.872], [2.453, 9.417, 23.453], [3.709, 2.418, 21.877], [5.117, 4.159, 22.363], [2.091, 9.537, 18.143], [6.233, 5.909, 22.072], [3.572, 2.43, 19.599], [4.599, 6.077, 18.086], [7.354, 9.196, 14.559], [2.278, 4.376, 19.392], [2.18, 1.324, 14.222], [4.537, 7.345, 11.854], [10.123, 10.485, 15.485], [10.153, 7.73, 20.188], [0.563, 6.29, 14.808], [3.12, 3.035, 15.709], [3.763, 7.751, 16.128], [3.874, 0.717, 12.416], [7.329, 6.673, 14.928], [2.343, 0.709, 20.029], [6.071, 4.326, 17.699], [6.028, 1.067, 13.949], [8.217, 2.562, 14.934], [6.215, 0.734, 18.214], [7.636, 0.56, 19.894], [3.591, 6.316, 14.194], [6.861, 4.604, 15.69]]}, "structure_after_r2SCAN": {"cell_angstrom": [10.5, 10.5, 29.0], "elements": "O O O O Si O Si O O O O O Si O O Si Si Si O Si Si O O O Si O Si O O Si O O O Si O O O O O Si Si O O Si O O O O O Si Si O O O O O O Si Si O Si O O O Si Si O O Si O O Si O Hf Hf O O O O O O O O O O O O Hf O O Hf Hf O O O Hf Hf O O Hf O Hf Hf O Hf Hf Hf Hf O O Hf O Hf O O O O O O O O O O Hf O O O O Hf Hf Hf Hf O O O O Hf O Hf O O Hf O O O O O O O Ba Ba Y Ba Y O Y O Ba Y O O O", "tags": "010011110010000101000110111100010010000011101100100010111111000110101101212112222211122112221222111211121121112222121111211121222112122222212111111111111111111111", "positions_angstrom": [[7.958, 3.794, 7.471], [6.1, 8.43, 9.86], [5.118, 6.359, 5.171], [9.864, 5.05, 5.92], [2.816, 9.862, 9.307], [0.648, 2.96, 9.458], [3.31, 3.605, 10.913], [5.927, 9.682, 12.106], [9.252, 0.925, 7.622], [0.346, 1.408, 5.489], [4.817, 3.012, 11.37], [6.62, 9.999, 7.485], [1.799, 3.466, 8.433], [5.679, 4.941, 7.26], [5.818, 0.955, 5.312], [1.266, 8.349, 11.331], [1.825, 1.175, 6.167], [5.845, 8.212, 11.445], [1.164, 7.209, 6.378], [4.845, 2.131, 5.863], [5.746, 4.946, 5.627], [6.447, 3.487, 9.493], [7.573, 2.604, 11.669], [1.703, 10.051, 6.172], [0.953, 1.642, 10.386], [2.602, 9.176, 14.516], [7.884, 6.099, 11.653], [6.652, 5.023, 11.508], [5.318, 7.782, 7.501], [0.31, 5.913, 6.952], [3.46, 8.271, 5.826], [2.161, 2.592, 11.444], [8.858, 8.914, 8.651], [5.643, 9.071, 8.434], [2.62, 9.031, 10.702], [2.117, 8.838, 8.251], [7.311, 4.863, 5.162], [4.976, 3.59, 5.111], [1.847, 2.175, 7.455], [2.095, 8.552, 6.653], [9.461, 7.491, 9.267], [0.576, 9.344, 12.387], [8.195, 0.604, 10.064], [9.296, 1.217, 5.993], [8.785, 5.729, 12.904], [3.155, 3.79, 9.29], [4.357, 10.012, 8.752], [9.771, 6.56, 7.977], [8.489, 6.578, 10.218], [6.4, 3.652, 7.944], [5.002, 7.804, 5.901], [8.697, 2.614, 5.417], [0.257, 7.81, 10.191], [8.28, 0.032, 5.443], [0.196, 0.247, 9.635], [8.255, 0.433, 12.763], [3.304, 5.03, 11.661], [9.25, 0.009, 8.954], [6.794, 10.394, 13.367], [1.856, 7.062, 12.141], [6.719, 10.214, 5.848], [3.318, 1.574, 5.589], [5.481, 2.404, 7.373], [10.187, 1.738, 11.542], [8.608, 1.34, 11.456], [8.514, 4.124, 5.975], [2.436, 0.862, 9.82], [6.064, 8.851, 5.223], [6.368, 3.503, 11.07], [7.033, 7.402, 12.19], [1.253, 4.799, 7.684], [3.342, 6.435, 12.472], [5.864, 2.386, 21.585], [8.354, 9.356, 19.335], [7.329, 2.384, 22.978], [7.031, 5.806, 18.106], [1.691, 2.283, 17.557], [0.611, 5.887, 21.589], [0.611, 9.391, 21.585], [0.614, 2.39, 21.595], [8.587, 9.4, 21.388], [3.375, 7.64, 23.344], [9.435, 4.102, 19.646], [4.341, 2.449, 17.396], [4.536, 7.636, 19.752], [6.181, 4.132, 23.407], [3.338, 9.401, 21.389], [0.295, 3.963, 17.753], [4.416, 4.119, 19.719], [3.373, 4.138, 23.355], [4.751, 7.635, 21.879], [7.334, 5.884, 22.977], [9.654, 2.248, 17.699], [0.936, 7.639, 23.397], [8.589, 2.388, 21.396], [4.745, 0.637, 21.877], [1.024, 10.219, 14.163], [2.024, 7.532, 19.27], [7.149, 9.131, 17.612], [9.995, 0.64, 21.88], [7.466, 0.8, 16.19], [5.863, 7.574, 18.09], [3.172, 9.436, 19.206], [6.186, 7.635, 23.403], [3.251, 5.848, 19.312], [0.568, 0.622, 18.05], [7.334, 9.388, 22.974], [8.399, 2.228, 19.301], [9.818, 0.603, 19.724], [4.458, 0.685, 19.61], [2.083, 5.887, 22.974], [5.861, 9.386, 21.589], [2.082, 2.388, 22.983], [8.621, 4.139, 23.351], [1.647, 6.934, 16.472], [0.93, 0.637, 23.406], [8.983, 7.598, 15.567], [4.441, 9.188, 17.644], [0.398, 4.093, 15.813], [5.747, 7.392, 16.012], [8.62, 0.636, 23.352], [10.009, 5.911, 17.871], [6.939, 2.828, 18.197], [8.576, 6.043, 19.308], [6.178, 0.637, 23.403], [9.708, 9.38, 17.771], [3.372, 0.64, 23.351], [0.933, 4.141, 23.409], [9.998, 7.64, 21.876], [8.421, 9.553, 16.009], [0.581, 7.732, 17.9], [9.997, 4.136, 21.883], [7.269, 7.688, 19.663], [8.588, 5.89, 21.392], [8.626, 7.641, 23.345], [3.341, 5.885, 21.391], [2.082, 9.392, 22.973], [3.338, 2.392, 21.397], [4.746, 4.133, 21.882], [1.752, 9.495, 17.639], [5.862, 5.883, 21.592], [3.226, 2.406, 19.095], [4.268, 6.062, 17.615], [7.217, 9.197, 14.354], [1.936, 4.374, 18.899], [1.888, 1.389, 13.994], [4.486, 7.426, 11.841], [10.164, 10.564, 15.548], [9.811, 7.688, 19.734], [0.371, 6.252, 14.374], [2.778, 3.226, 15.307], [3.561, 7.738, 15.827], [3.772, 0.625, 12.435], [7.236, 6.663, 14.68], [1.984, 0.687, 19.478], [5.762, 4.317, 17.224], [5.85, 1.084, 13.811], [8.447, 2.695, 14.923], [5.894, 0.725, 17.716], [7.268, 0.54, 19.436], [3.435, 6.213, 14.055], [6.831, 4.616, 15.374]]}, "run_times": ["melt and quench of 2 cells with the learned potential PET-MAD, 64 runs (162 atoms): 2,029 to 4,530 s each on 4 vCPUs (AMD EPYC, Intel Xeon).", "r²SCAN relaxation, 128 runs (162 atoms): 105 to 1,453 s each on 16 vCPUs (AMD EPYC, Intel Xeon).", "HSE06 single point, 4 runs (162 atoms): 361 to 460 s each on 16 vCPUs (AMD EPYC)."]}